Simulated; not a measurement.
{"formula": "LaRhAl4Ge2", "space_group": "P4/mmm", "property": "relaxed structure and formation energy", "method": {"name": "r²SCAN", "program": "dft", "known_error": "On alloys and other crystals with few anions or none in our tests, it missed measured formation enthalpies by 0.05 eV per atom and volumes by 1.5% on average. Its competing phases and elements may have used one too. Put on one zero, their energies agreed within 0.13 meV per atom in nine of ten, but about one magnetic run in fifty ended in another state."}, "notes": ["A learned potential took the relaxation's first steps, and DFT finished it. No distortion of lower symmetry was looked for, except any that an order of spins or orbitals brings, so the crystal may be unstable against one.", "The hull is built from a list of measured and predicted phases of these elements, in the same method. Most of those were relaxed by a learned potential and then loosely by DFT, which in a few left the potential's cell as it was.", "In our tests the cohesive energies of 22 transition metals missed by 0.4 eV per atom on average, and a compound carries its elements' errors in proportion.", "The states at the Fermi level are averaged over about 0.1 eV.", "The formation energy is relative to double hcp La, fcc Rh, fcc Al and diamond Ge.", "Our list of phases has no other structure of this formula, so none was compared."], "structure": {"cell": {"a": 4.279, "c": 8.174}, "sites": [["La", "1a", 0, 0, 0], ["Rh", "1b", 0, 0, 0.5], ["Al", "4i", 0, 0.5, 0.3382], ["Ge", "2h", 0.5, 0.5, 0.1488]], "relaxed_in": "r²SCAN", "before_relaxation": {"source": "a guess, made by putting other elements into another crystal's structure, and relaxing or resizing it with learned potentials", "space_group": "P4/mmm", "cell": {"a": 4.24, "c": 8.332}, "sites": [["La", "1a", 0, 0, 0], ["Rh", "1b", 0, 0, 0.5], ["Al", "4i", 0, 0.5, 0.3384], ["Ge", "2h", 0.5, 0.5, 0.1493]]}}, "values": {"formation_energy_eV_per_atom": -0.693, "energy_above_hull_meV_per_atom": 0, "cohesive_energy_eV_per_atom": 4.63, "band_gap_eV": 0.0, "states_at_fermi_level_per_eV_per_atom": 0.28, "unenhanced_sommerfeld_coefficient_mJ_per_K2_per_mol_of_atoms": 0.65, "density_g_per_cm3": 5.49, "volume_Å3_per_atom": 18.71, "magnetic_order": "none", "dimensions_of_bonding": 3, "is_polar": false, "nearest_neighbours_Å": {"Ge–Ge": 2.43, "Rh–Al": 2.52, "La–Ge": 3.26}, "neighbours": {"La": "8 Ge at 3.26 Å and 8 Al at 3.50 Å", "Rh": "8 Al at 2.52 Å [cube]", "Al": "2 Rh at 2.52 Å, 2 Ge at 2.64 Å, 5 Al (1 at 2.64 and 4 at 3.03 Å) and 2 La at 3.50 Å", "Ge": "1 Ge at 2.43 Å, 4 Al at 2.64 Å and 4 La at 3.26 Å"}, "lowest_mixture_of_other_formulas": [{"formula": "LaAl2Ge2", "space_group": "P-3m1", "share_of_atoms": 0.469, "formation_energy_eV_per_atom": -0.549, "structure_is_from": "the Materials Project"}, {"formula": "Rh2Al5", "space_group": "P6_3/mmc", "share_of_atoms": 0.438, "formation_energy_eV_per_atom": -0.797, "structure_is_from": "the Materials Project"}, {"formula": "La6Ge11", "space_group": "P2_1/c", "share_of_atoms": 0.088, "formation_energy_eV_per_atom": -0.808, "structure_is_from": "the Materials Project"}, {"formula": "Ge", "share_of_atoms": 0.005}], "energy_above_that_mixture_meV_per_atom": -15}, "notes_on_the_results": {"notes": ["The relaxed crystal is itself among the listed phases, one built by analogy with a form of CeRhAl₄Si₂.", "No moments survive from a start with parallel spins.", "It has no gap, as the valence and conduction bands overlap, by at least 0.53 eV."]}, "run_times": {"relaxation_and_ground_state": ["The learned potential PET-MAD, first guess at the structure, which DFT may not use (8 atoms): 9 s on 4 vCPUs (Intel Xeon).", "r²SCAN single point, 4 runs (8 atoms): from 9 s (192 k-points, light settings) to 14 s (576 k-points) on 4 vCPUs (AMD EPYC), summing to 48 s.", "r²SCAN relaxation (8 atoms, 294 k-points, 6 steps): 15 s on 4 vCPUs (AMD EPYC).", "r²SCAN relaxation (8 atoms, 576 k-points, 4 steps): 8 s on 16 vCPUs (AMD EPYC).", "r²SCAN single point with band energies, 3 runs (8 atoms, 294 k-points): from 9 s (bands at 24 k-points) to 16 s (bands at 158 k-points) on 4 vCPUs (AMD EPYC), summing to 36 s.", "r²SCAN single point with band energies (8 atoms, 294 k-points, bands at 471 k-points): 11 s on 16 vCPUs (AMD EPYC).", "Together these used 12 vCPU-minutes."]}}